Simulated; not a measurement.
{"series": "B_S in monolayer MoS₂", "what_changes": "the biaxial strain", "about": "These values are gathered from the members' own records, and the series may have further members that aren't given here. A pair of members is compared in the methods that have both. The methods disagree on it if two put it in opposite orders, each by more than any stated margin, and it's otherwise too close to tell if one is within that margin. Signs are counted likewise. A percentage is null where the mean size is within the margin. Agreement between methods doesn't show that they're right.", "quantities": [{"quantity": "the neutral defect's formation energy, with every element from its own phase, in eV", "methods_and_checks": ["Plane-wave DFT, of single defects or pairs in free-standing monolayers, in cells of 72 to 252 sites at Γ, with no spin–orbit coupling. Each charge's lowest shape and spin was searched for, and charged cells are corrected to a lone defect. HSE06, r²SCAN+rVV10 and rev-vdW-DF2 are relaxed on their own lattices. The screened hybrid, whose exact exchange follows the sheet's screening, is a single point on HSE06's structure. X_Y is X on a site of Y, v a vacancy, ad an adatom and i an interstitial. The levels missed their lab check, by about 15% of the gap against 12 that were measured on substrates, and ordered those no better than chance. HSE06's type of doping was right in 24 of 26 cases. No formation energy was checked against a measurement."], "members": [{"member": "-2%", "HSE06": 4.19, "r²SCAN+rVV10": 4.18, "rev-vdW-DF2": 4.06}, {"member": "0%", "HSE06": 4.11, "r²SCAN+rVV10": 4.1, "rev-vdW-DF2": 4.01}, {"member": "+2%", "HSE06": 3.96, "r²SCAN+rVV10": 3.95, "rev-vdW-DF2": 3.9}, {"member": "+4%", "HSE06": 3.76, "r²SCAN+rVV10": 3.75, "rev-vdW-DF2": 3.73}], "agreement": {"margin": 0.1, "all methods": {"on_each_member's_sign": {"agree": 4, "disagree": 0}, "on_each_pair's_order": {"agree": 5, "disagree": 0, "too_close_to_tell": 1}}, "r²SCAN+rVV10 against HSE06": {"on_each_member's_sign": {"agree": 4, "disagree": 0}, "on_each_pair's_order": {"agree": 5, "disagree": 0, "too_close_to_tell": 1}, "mean_difference": -0.01, "mean_absolute_difference_as_percent_of_the_mean_size": 0.2, "mean_absolute_difference_in_changes_between_members_as_percent_of_their_mean_size": 0.0}, "rev-vdW-DF2 against HSE06": {"on_each_member's_sign": {"agree": 4, "disagree": 0}, "on_each_pair's_order": {"agree": 5, "disagree": 0, "too_close_to_tell": 1}, "mean_difference": -0.08, "mean_absolute_difference_as_percent_of_the_mean_size": 2.0, "mean_absolute_difference_in_changes_between_members_as_percent_of_their_mean_size": 23.6}}}, {"quantity": "the (+1/0) level, in eV above the middle of each method's own gap", "methods_and_checks": ["Plane-wave DFT, of single defects or pairs in free-standing monolayers, in cells of 72 to 252 sites at Γ, with no spin–orbit coupling. Each charge's lowest shape and spin was searched for, and charged cells are corrected to a lone defect. HSE06, r²SCAN+rVV10 and rev-vdW-DF2 are relaxed on their own lattices. The screened hybrid, whose exact exchange follows the sheet's screening, is a single point on HSE06's structure. X_Y is X on a site of Y, v a vacancy, ad an adatom and i an interstitial. The levels missed their lab check, by about 15% of the gap against 12 that were measured on substrates, and ordered those no better than chance. HSE06's type of doping was right in 24 of 26 cases. No formation energy was checked against a measurement."], "members": [{"member": "-2%", "note": "HSE06's gap is 2.50 eV.", "HSE06": -1.38, "screened hybrid": -1.33, "r²SCAN+rVV10": -1.25, "rev-vdW-DF2": -1.13}, {"member": "0%", "note": "HSE06's gap is 2.22 eV.", "HSE06": -1.2, "screened hybrid": -1.16, "r²SCAN+rVV10": -1.1, "rev-vdW-DF2": -1.05}, {"member": "+2%", "note": "HSE06's gap is 1.75 eV. At the charge +1 the carrier is lower when spread over the cell in r²SCAN+rVV10, where a higher state that holds it is counted.", "HSE06": -1.1, "screened hybrid": -1.08, "r²SCAN+rVV10": -1.03, "rev-vdW-DF2": -0.96}, {"member": "+4%", "note": "HSE06's gap is 1.29 eV. At the charge +1 the carrier is lower when spread over the cell in HSE06, where a higher state that holds it is counted.", "HSE06": -1.03, "screened hybrid": -1.01}], "agreement": {"margin": 0.1, "all methods": {"on_each_member's_sign": {"agree": 4, "disagree": 0}, "on_each_pair's_order": {"agree": 3, "disagree": 0, "too_close_to_tell": 3}}, "screened hybrid against HSE06": {"on_each_member's_sign": {"agree": 4, "disagree": 0}, "on_each_pair's_order": {"agree": 4, "disagree": 0, "too_close_to_tell": 2}, "mean_difference": 0.0325, "mean_absolute_difference_as_percent_of_the_mean_size": 2.8, "mean_absolute_difference_in_changes_between_members_as_percent_of_their_mean_size": 9.6}, "r²SCAN+rVV10 against HSE06": {"on_each_member's_sign": {"agree": 3, "disagree": 0}, "on_each_pair's_order": {"agree": 2, "disagree": 0, "too_close_to_tell": 1}, "mean_difference": 0.1, "mean_absolute_difference_as_percent_of_the_mean_size": 8.2, "mean_absolute_difference_in_changes_between_members_as_percent_of_their_mean_size": 21.4}, "rev-vdW-DF2 against HSE06": {"on_each_member's_sign": {"agree": 3, "disagree": 0}, "on_each_pair's_order": {"agree": 1, "disagree": 0, "too_close_to_tell": 2}, "mean_difference": 0.18, "mean_absolute_difference_as_percent_of_the_mean_size": 14.7, "mean_absolute_difference_in_changes_between_members_as_percent_of_their_mean_size": 39.3}}}, {"quantity": "the (0/-1) level, in eV above the middle of each method's own gap", "methods_and_checks": ["Plane-wave DFT, of single defects or pairs in free-standing monolayers, in cells of 72 to 252 sites at Γ, with no spin–orbit coupling. Each charge's lowest shape and spin was searched for, and charged cells are corrected to a lone defect. HSE06, r²SCAN+rVV10 and rev-vdW-DF2 are relaxed on their own lattices. The screened hybrid, whose exact exchange follows the sheet's screening, is a single point on HSE06's structure. X_Y is X on a site of Y, v a vacancy, ad an adatom and i an interstitial. The levels missed their lab check, by about 15% of the gap against 12 that were measured on substrates, and ordered those no better than chance. HSE06's type of doping was right in 24 of 26 cases. No formation energy was checked against a measurement."], "members": [{"member": "-2%", "note": "HSE06's gap is 2.50 eV.", "HSE06": -0.4, "screened hybrid": -0.33, "r²SCAN+rVV10": -0.29, "rev-vdW-DF2": -0.25}, {"member": "0%", "note": "HSE06's gap is 2.22 eV.", "HSE06": -0.24, "screened hybrid": -0.19, "r²SCAN+rVV10": -0.17, "rev-vdW-DF2": -0.18}, {"member": "+2%", "note": "HSE06's gap is 1.75 eV.", "HSE06": -0.15, "screened hybrid": -0.13, "r²SCAN+rVV10": -0.11, "rev-vdW-DF2": -0.13}, {"member": "+4%", "note": "HSE06's gap is 1.29 eV.", "HSE06": -0.07, "screened hybrid": -0.06, "r²SCAN+rVV10": -0.05, "rev-vdW-DF2": -0.08}], "agreement": {"margin": 0.1, "all methods": {"on_each_member's_sign": {"agree": 3, "disagree": 0, "too_close_to_tell": 1}, "on_each_pair's_order": {"agree": 2, "disagree": 0, "too_close_to_tell": 4}}, "screened hybrid against HSE06": {"on_each_member's_sign": {"agree": 3, "disagree": 0, "too_close_to_tell": 1}, "on_each_pair's_order": {"agree": 4, "disagree": 0, "too_close_to_tell": 2}, "mean_difference": 0.0375, "mean_absolute_difference_as_percent_of_the_mean_size": 17.4, "mean_absolute_difference_in_changes_between_members_as_percent_of_their_mean_size": 19.4}, "r²SCAN+rVV10 against HSE06": {"on_each_member's_sign": {"agree": 3, "disagree": 0, "too_close_to_tell": 1}, "on_each_pair's_order": {"agree": 4, "disagree": 0, "too_close_to_tell": 2}, "mean_difference": 0.06, "mean_absolute_difference_as_percent_of_the_mean_size": 27.9, "mean_absolute_difference_in_changes_between_members_as_percent_of_their_mean_size": 27.8}, "rev-vdW-DF2 against HSE06": {"on_each_member's_sign": {"agree": 3, "disagree": 0, "too_close_to_tell": 1}, "on_each_pair's_order": {"agree": 2, "disagree": 0, "too_close_to_tell": 4}, "mean_difference": 0.055, "mean_absolute_difference_as_percent_of_the_mean_size": 27.9, "mean_absolute_difference_in_changes_between_members_as_percent_of_their_mean_size": 48.1}}}]}